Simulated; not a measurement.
{"formula": "ZnTe", "space_group": "F-43m", "property": "the elastic constants, and the bulk, shear and Young's moduli", "method": {"name": "small strains, starting from the crystal as relaxed in optB86b-vdW", "program": "VASP 6.6.1", "run_in": "optB86b-vdW", "as_run": ["VASP strained the relaxed crystal, in optB86b-vdW."], "in_general": "The cell is strained slightly along each independent direction, its atoms are relaxed, and the elastic constants are read from the stresses, in the ground state's own method and magnetic order. The moduli are Hill's means for a dense polycrystal at 0 K. They say how a perfect crystal gives at first, and nothing of when it yields or breaks. Our DFT code, VASP or ABINIT gives the forces and stresses, and our own scripts fit the constants to them. Outside our DFT code they also relax the atoms, and they correct VASP's stress for its cutoff."}, "notes": ["VASP strained the relaxed crystal, in optB86b-vdW."], "structure": {"cell": {"a": 6.13}, "sites": [["Zn", "4a", 0, 0, 0], ["Te", "4c", 0.25, 0.25, 0.25]], "relaxed_in": "optB86b-vdW", "starting_structure": "a measured one from the Crystallography Open Database"}, "values": {"bulk_modulus_in_GPa": 46, "shear_modulus_in_GPa": 22, "Young's_modulus_in_GPa": 58}, "notes_on_the_results": {"notes": ["Elastic constants in GPa (atoms relaxed under strains of about 1%): C₁₁ = 65.6, C₁₂ = 36.9, C₄₄ = 30.0.", "A polycrystal, by Hill's mean: bulk modulus 46.5 GPa, shear modulus 22.3 GPa, Young's modulus 57.7 GPa, Poisson's ratio 0.29."]}, "run_times": {"this_calculation": ["The learned potential PET-OMat, finite-difference Hessian to precondition DFT's relaxation, 2 runs (2 atoms): 7 s each on 4 vCPUs (AMD EPYC).", "VASP, optB86b-vdW relaxation in a fixed cell for the elastic constants, 2 runs (2 atoms, 7×7×7 k-mesh, 2 steps): 30 to 42 s each on 16 vCPUs (AMD EPYC).", "Together these used 20 vCPU-minutes."]}}